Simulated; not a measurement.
{"formula": "TlFe2Cl8", "space_group": "C2/m", "property": "effective masses", "method": {"name": "r²SCAN+U+rVV10 without spin–orbit coupling or phonons, as the bare bands' conductivity masses, averaged over each edge's carriers at 300 K", "program": "The DFT code and BoltzTraP2 26.3.1"}, "notes": ["A carrier's mass is the harmonic mean over directions.", "The distance to the next band is the least at one k-point, among the states within 0.1 eV of the edge.", "The moments are held in their order, which a real crystal may have lost at 300 K. Another order, even of nearly the same energy, can halve or double a heavy mass.", "These masses can depend strongly on the U, and with the same U two codes differed by a quarter in one of our tests. Real carriers in such a crystal may hop as small polarons, which are left out.", "The remaining notes are on the crystal's structure and ground state.", "In our tests on five chlorides and bromides, the gap in r²SCAN with a U was up to 1.5 eV too narrow.", "r²SCAN+U+rVV10 can choose the wrong magnetic order, or give one to a crystal that really has none."], "caution": "Some of these results are doubtful; see the notes after them.", "values": {"electron_mass_mₑ": 5.9, "electron_masses_by_direction_mₑ": {"at 5° from c": 2.6, "at 5° from the normal to the bc plane": 13, "along b": 20}, "electron_density_of_states_mass_mₑ": 4.9, "effective_density_of_conduction_states_at_300_K_per_cm3": 2.7e+20, "distance_to_the_next_conduction_band_of_its_spin_eV": 0.85, "hole_mass_mₑ": 3.6, "hole_masses_by_direction_mₑ": {"at 2° from c": 1.6, "along b": 6.5, "at 2° from the normal to the bc plane": 17}, "hole_density_of_states_mass_mₑ": 4.3, "effective_density_of_valence_states_at_300_K_per_cm3": 2.2e+20, "distance_to_the_next_valence_band_of_its_spin_eV": 0.9}, "structure": {"cell": {"a": 12.76, "b": 7.397, "c": 6.576, "beta": 101.14}, "sites": [["Tl", "2a", 0, 0, 0], ["Fe", "4i", 0.1985, 0, 0.6612], ["Cl", "4i", 0.1781, 0, 0.3167], ["Cl", "4i", 0.369, 0, 0.7732], ["Cl", "8j", 0.1108, 0.2295, 0.7713]], "relaxed_in": "r²SCAN+U+rVV10 (U = 2.5 eV on Fe)", "starting_structure": "a calculated one from the Alexandria database"}, "ground_state": {"method": "r²SCAN+U+rVV10", "program": "dft", "energy_above_hull_meV_per_atom": 87, "magnetic_order": "antiferromagnetic"}, "notes_on_the_results": {"notes": ["The gap of these bands, 0.60 eV, is well under HSE06's, 1.09, but HSE06 can overstate the gaps of such compounds, so either may be the nearer.", "The magnetic cell is twice as large as the crystal's primitive cell. That folds the bands, so the next band can be the same one, brought from another wavevector."], "on_the_method": {"known_error": "We have no test on magnets or on bands as narrow as its electrons' and holes', whose masses depend strongly on the functional and the U, and whose real carriers often hop as small polarons."}}, "run_times": {"this_property": ["r²SCAN+U+rVV10 single point with band energies, 5 runs (22 atoms, 72 k-points, spin-polarised): from 18 s (bands at 35 k-points) to 3.0 min (bands at 320 k-points) on 16 vCPUs, summing to 6.8 min.", "BoltzTraP2, band interpolation and Boltzmann transport (22 atoms, 4 bands, 231 irreducible k-points): 3 s on 4 vCPUs (AMD EPYC).", "Together these used 1.8 vCPU-hours."]}}